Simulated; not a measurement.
{"formula": "AlTi3S6", "space_group": "C2/c", "property": "relaxed structure and formation energy", "method": {"name": "r²SCAN", "program": "dft", "known_error": "On compounds other than oxides and halides in our tests, it missed measured formation enthalpies by 0.06 eV per atom and volumes by 1.6% on average. Its competing phases and elements may have used any of our builds. Put on one zero, their energies agreed within 0.13 meV per atom in nine of ten, but about one magnetic run in fifty ended in another state."}, "notes": ["A learned potential took the relaxation's first steps, and DFT finished it. No distortion of lower symmetry was looked for, except any that an order of spins or orbitals brings, so the crystal may be unstable against one.", "The hull is built from a list of measured and predicted phases of these elements, in the same method. Most of those were relaxed by a learned potential and then loosely by DFT, which in a few left the potential's cell as it was.", "In our tests the cohesive energies of 22 transition metals missed by 0.4 eV per atom on average, and a compound carries its elements' errors in proportion.", "A label such as Ti1 counts that element's sites, in the structure's order.", "The formation energy is relative to fcc Al, ω-Ti (lower in r²SCAN than its usual form) and orthorhombic S₈.", "Our list of phases has no other structure of this formula, so none was compared.", "r²SCAN can give a metal moments that are too large, or that the real one lacks, and can choose the wrong order."], "caution": "Some of these results are doubtful; see the notes after them.", "values": {"formation_energy_eV_per_atom": -1.483, "energy_above_hull_meV_per_atom": 59, "cohesive_energy_eV_per_atom": 5.02, "band_gap_eV": 0.0, "states_at_fermi_level_per_eV_per_atom": 0.06, "unenhanced_sommerfeld_coefficient_mJ_per_K2_per_mol_of_atoms": 0.14, "density_g_per_cm3": 3.36, "volume_Å3_per_atom": 17.92, "magnetic_order": "antiferromagnetic", "kind_of_order_is_decided_in_this_method": true, "net_moment_μB_per_formula_unit": 0.0, "dimensions_of_bonding": 3, "is_polar": false, "nearest_neighbours_Å": {"Al–S": 2.39, "Ti–S": 2.39}, "neighbours": {"Al": "6 S (2 at 2.39, 2 at 2.41 and 2 at 2.44 Å) and 2 Ti at 3.02 Å [AlS₆ octahedron, angles 88 to 94°]", "Ti1": "6 S (2 at 2.47, 2 at 2.48 and 2 at 2.49 Å) [TiS₆ octahedron]", "Ti2": "6 S at 2.39 to 2.58 Å, 1 Al at 3.02 Å and 1 Ti at 3.20 Å [TiS₆ octahedron, angles 83 to 97°]", "S1": "1 Al at 2.39 Å and 3 Ti (1 at 2.43, 1 at 2.47 and 1 at 2.58 Å)", "S2": "3 Ti (1 at 2.39, 1 at 2.44 and 1 at 2.49 Å) and 1 Al at 2.44 Å", "S3": "1 Al at 2.41 Å and 3 Ti (1 at 2.47, 1 at 2.48 and 1 at 2.50 Å)"}, "lowest_mixture_of_other_formulas": [{"formula": "Ti2S3", "space_group": "Cc", "share_of_atoms": 0.75, "formation_energy_eV_per_atom": -1.641, "structure_is_by_analogy": true}, {"formula": "Al2S3", "space_group": "I4_1/amd", "share_of_atoms": 0.25, "formation_energy_eV_per_atom": -1.244, "structure_is_from": "the Materials Project"}], "energy_above_that_mixture_meV_per_atom": 59}, "structure": {"cell": {"a": 5.957, "b": 10.397, "c": 11.57, "beta": 90.42}, "sites": [["Al", "4e", 0, 0.3264, 0.25], ["Ti", "4a", 0, 0, 0], ["Ti", "8f", 0.0002, 0.3467, 0.5103], ["S", "8f", 0.1606, 0.1703, 0.1237], ["S", "8f", 0.169, 0.4929, 0.1305], ["S", "8f", 0.1778, 0.1675, 0.6225]], "relaxed_in": "r²SCAN", "before_relaxation": {"source": "a calculated one from the Open Quantum Materials Database", "space_group": "P-31c", "cell": {"a": 5.874, "c": 11.669}, "sites": [["Al", "2c", "1/3", "2/3", 0.25], ["Ti", "2b", 0, 0, 0], ["Ti", "4f", "1/3", "2/3", 0.5063], ["S", "12i", 0.0046, 0.335, 0.1272]]}}, "notes_on_the_results": {"notes": ["The states at the Fermi level are averaged over about 0.1 eV. Its bands overlap so little that this average may be what gives it most of them, so they and the Sommerfeld coefficient are only rough.", "The crystal's relaxation began in space group P-31c with 20 atoms in the primitive cell, and didn't keep that symmetry.", "Through its 6 S, Al shares faces with 2 Ti, and corners with 12 Ti. Through its 6 S, Ti1 shares edges with 6 Ti, and corners with 6 Al. Through its 6 S, Ti2 shares a face with 1 Al, edges with 6 Ti, and corners with 3 Al.", "Against the structure on which the magnetic orders were first compared, the lowest one's relaxation shifts atoms by up to 0.14 Å.", "Any gap is under 0.05 eV, as the valence and conduction bands touch or nearly do.", "Its bands, in r²SCAN, touch or overlap only slightly, and that functional can close a real gap."]}, "run_times": {"relaxation_and_ground_state": ["The learned potential PET-MAD, first guess at the structure, which DFT may not use (20 atoms): 21 s on 4 vCPUs (AMD EPYC).", "r²SCAN single point (20 atoms, 32 k-points, spin-polarised): 27 s on 4 vCPUs (Intel Xeon).", "r²SCAN single point, 31 runs: from 9 s (20 atoms, 196 k-points, light settings) to 1.7 min (20 atoms, 196 k-points, spin-polarised, light settings) on 16 vCPUs, summing to 19 min.", "r²SCAN relaxation, 6 runs: from 14 s (20 atoms, 150 k-points, spin-polarised, 2 steps) to 2.1 min (40 atoms, 60 k-points, spin-polarised, 10 steps) on 16 vCPUs, summing to 5.8 min.", "r²SCAN single point, 2 runs (20 atoms, 196 k-points, spin-polarised, light settings): 4.4 to 5.6 min each on 16 vCPUs (Intel Xeon).", "r²SCAN single point with band energies, 3 runs (40 atoms, 162 k-points, spin-polarised): from 84 s (bands at 10 k-points) to 3.2 min (bands at 119 k-points) on 16 vCPUs (Intel Xeon), summing to 6.1 min.", "Together these used 11 vCPU-hours."]}}